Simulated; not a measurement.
{"formula": "TaNbVRu", "space_group": "P4mm", "property": "relaxed structure and formation energy", "method": {"name": "r²SCAN", "program": "dft", "known_error": "On alloys and other crystals with few anions or none in our tests, it missed measured formation enthalpies by 0.05 eV per atom and volumes by 1.5% on average. Its competing phases and elements may have used any of our builds. Put on one zero, their energies agreed within 0.13 meV per atom in nine of ten, but about one magnetic run in fifty ended in another state."}, "notes": ["A learned potential took the relaxation's first steps, and DFT finished it. No distortion of lower symmetry was looked for, except any that an order of spins or orbitals brings, so the crystal may be unstable against one.", "The values with spin–orbit coupling rest on a further run, with no atom moved. All the others leave it out.", "The hull is built from a list of measured and predicted phases of these elements, in the same method. Most of those were relaxed by a learned potential and then loosely by DFT, which in a few left the potential's cell as it was.", "In our tests the cohesive energies of 22 transition metals missed by 0.4 eV per atom on average, and a compound carries its elements' errors in proportion.", "The states at the Fermi level are averaged over about 0.1 eV.", "Our list of phases has no other structure of this formula, so none was compared."], "structure": {"cell": {"a": 3.135, "c": 6.357}, "sites": [["Ta", "1a", 0, 0, 0], ["Nb", "1a", 0, 0, 0.4923], ["V", "1b", 0.5, 0.5, 0.2469], ["Ru", "1b", 0.5, 0.5, 0.7484]], "relaxed_in": "r²SCAN", "before_relaxation": {"source": "a calculated one from the Alexandria database", "space_group": "P4mm", "cell": {"a": 3.152, "c": 6.398}, "sites": [["Ta", "1a", 0, 0, 0], ["Nb", "1a", 0, 0, 0.4899], ["V", "1b", 0.5, 0.5, 0.2456], ["Ru", "1b", 0.5, 0.5, 0.7481]]}}, "values": {"formation_energy_eV_per_atom": -0.303, "energy_above_hull_meV_per_atom": 16, "cohesive_energy_eV_per_atom": 6.64, "band_gap_eV": 0.0, "states_at_fermi_level_per_eV_per_atom": 0.48, "unenhanced_sommerfeld_coefficient_mJ_per_K2_per_mol_of_atoms": 1.14, "density_g_per_cm3": 11.32, "volume_Å3_per_atom": 15.62, "magnetic_order": "none", "formation_energy_with_spin_orbit_eV_per_atom": -0.308, "band_gap_with_spin_orbit_eV": 0.0, "states_at_fermi_level_with_spin_orbit_per_eV_per_atom": 0.48, "dimensions_of_bonding": 3, "is_polar": true, "nearest_neighbours_Å": {"Nb–V": 2.71, "Ta–V": 2.72, "Ta–Ru": 2.73}, "neighbours": {"Ta": "4 V at 2.72 Å, 4 Ru at 2.73 Å, 2 Nb at 3.13 and 3.23 Å and 4 Ta at 3.13 Å", "Nb": "4 V at 2.71 Å, 4 Ru at 2.75 Å, 2 Ta at 3.13 and 3.23 Å and 4 Nb at 3.13 Å", "V": "4 Nb at 2.71 Å, 4 Ta at 2.72 Å, 4 V at 3.13 Å and 2 Ru at 3.17 and 3.19 Å", "Ru": "4 Ta at 2.73 Å, 4 Nb at 2.75 Å, 4 Ru at 3.13 Å and 2 V at 3.17 and 3.19 Å"}, "lowest_mixture_of_other_formulas": [{"formula": "Ta2V3Ru", "space_group": "R-3m", "share_of_atoms": 0.391, "formation_energy_eV_per_atom": -0.316, "structure_is_from": "Alexandria"}, {"formula": "TaNbRu", "space_group": "P3m1", "share_of_atoms": 0.359, "formation_energy_eV_per_atom": -0.347, "structure_is_from": "OQMD"}, {"formula": "Nb3Ru", "space_group": "P4/mmm", "share_of_atoms": 0.174, "formation_energy_eV_per_atom": -0.247, "structure_is_from": "OQMD"}, {"formula": "V5Ru2", "space_group": "C2/m", "share_of_atoms": 0.076, "formation_energy_eV_per_atom": -0.361, "structure_is_by_analogy": true}], "energy_above_that_mixture_meV_per_atom": 16}, "notes_on_the_results": {"notes": ["The formation energy is relative to bcc Ta, bcc Nb, bcc V and hcp Ru.", "No lower state came from starting with parallel or opposed spins. The first, coarse run had moments, which died in the relaxation."]}, "run_times": {"relaxation_and_ground_state": ["The learned potential PET-OMat, first guess at the structure, which DFT may not use (4 atoms): 9 s on 4 vCPUs (Intel Xeon).", "r²SCAN single point, 10 runs: from 7 s (4 atoms, 486 k-points, light settings) to 31 s (8 atoms, 256 k-points, spin-polarised, light settings) on 4 vCPUs (AMD EPYC), summing to 2.4 min.", "r²SCAN relaxation, 2 runs (4 atoms, 576 k-points, spin-polarised): 22 s (6 steps) and 26 s (7 steps) on 4 vCPUs (AMD EPYC).", "r²SCAN relaxation (4 atoms, 3,388 k-points, 6 steps): 16 s on 16 vCPUs (AMD EPYC).", "r²SCAN single point with band energies (4 atoms, 726 k-points, bands at 306 k-points): 11 s on 4 vCPUs (AMD EPYC).", "r²SCAN single point with density of states (4 atoms, 2,250 k-points): 18 s on 4 vCPUs (AMD EPYC).", "r²SCAN+SOC single point with density of states (4 atoms, 2,250 k-points): 21 s on 16 vCPUs (AMD EPYC).", "Together these used 25 vCPU-minutes."]}}